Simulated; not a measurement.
{"formula": "PdCu3Zn4", "space_group": "I4/mmm", "property": "Bader charges", "method": {"name": "r²SCAN, with Bader's analysis of the density", "program": "our DFT code", "known_error": "In our tests on over 100 crystals, our DFT code's and VASP's mean charges of an element differed by 0.01 e in the median, and by about 0.3 e at most, in perchlorates, where our DFT code's match a calculation with all the electrons."}, "notes": ["Sites are numbered by element in the order of the structure's list, and are given only where an element's atoms differ by 0.05 e or more.", "A Bader charge is not an oxidation state: in a salt it's usually smaller, and in an alloy it also counts how the atoms share the space.", "Our own script averages the atoms' charges, and gives any maximum of the density on a bond between two like atoms of a non-metal or metalloid to those atoms.", "Electrons between the atoms, as in an electride, count as an atom's unless the density has a maximum there."], "values": {"mean_charges_e": {"Pd": -0.6, "Cu": -0.12, "Zn": 0.24}, "charges_of_unlike_sites_e": {"Cu1": -0.02, "Cu2": -0.18}, "mean_basin_volumes_Å3": {"Pd": 16.8, "Cu": 12.7, "Zn": 12.1}}, "structure": {"cell": {"a": 3.916, "c": 13.442}, "sites": [["Pd", "2a", 0, 0, 0], ["Cu", "2b", 0, 0, 0.5], ["Cu", "4e", 0, 0, 0.2477], ["Zn", "8g", 0, 0.5, 0.1284]], "relaxed_in": "r²SCAN", "starting_structure": "a calculated one from the Alexandria database"}, "ground_state": {"method": "r²SCAN", "program": "our DFT code", "energy_above_hull_meV_per_atom": 11, "magnetic_order": "none"}, "run_times": {"this_property": ["Our DFT code, r²SCAN single point with Bader charges (8 atoms, 972 k-points): 28 s on 4 vCPUs (AMD EPYC)."]}}